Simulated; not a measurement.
{"formula": "TaV2Mo2", "space_group": "R-3m", "property": "orbital make-up of the electronic states", "method": {"name": "r²SCAN, with Löwdin's projections of the states", "program": "our DFT code", "known_error": "In our tests on 61 crystals, our DFT code and VASP agreed within 0.05 eV on a centre and 1 point on a share nine times in ten, but another choice of orbitals often changes a share by 10 to 60% of itself, and typically moves a centre by 0.1 eV, or by 0.3 for an early metal's d and 0.7 for a metal's p."}, "notes": ["Our DFT code projects the states on free atoms' orbitals, made orthogonal by Löwdin's method, and our own script averages over energy, so counts and shares are approximate.", "A shell's centre is the mean energy of the middle 80% of its filled states, over all its element's atoms, and its marks are the means around their 10% and 90% points. Its count includes its share of the bonds, so a formally empty shell has one too.", "Energies are from the Fermi level, and states are counted down to −17 eV. A shell may have gaps between its marks, so its centre is a mean and needn't be a level. Weight in a distant band can pull a mark far out, and the centre too.", "Densities of states are of both spins, and are converged to about 5%, except beside narrow peaks and in dips. Those at the Fermi level are averaged over about 0.1 eV, so beside a steep edge they take in its tail.", "The rest of the states lies in shells that aren't named, such as most elements' outer s, or in no orbital, as between the atoms. Most metals' empty p shells aren't projected on, so their neighbours' counts and shares take in part of that weight.", "These states are calculated without spin–orbit coupling, which would split Ta 5d."], "structure": {"cell": {"a": 4.354, "c": 13.827}, "sites": [["Ta", "3a", 0, 0, 0], ["V", "6c", 0, 0, 0.2052], ["Mo", "6c", 0, 0, 0.4044]], "relaxed_in": "r²SCAN", "starting_structure": "a calculated one from the Alexandria database"}, "values": {"filled_shells": {"Ta 5d": {"electrons_per_atom": 4.0, "centre_eV": -2.24, "lower_mark_eV": -3.9, "upper_mark_eV": -0.6}, "V 3d": {"electrons_per_atom": 3.8, "centre_eV": -1.43, "lower_mark_eV": -3.4, "upper_mark_eV": -0.3}, "Mo 4d": {"electrons_per_atom": 5.4, "centre_eV": -2.17, "lower_mark_eV": -3.9, "upper_mark_eV": -0.6}}, "states_at_the_fermi_level_per_eV_per_atom": 0.8, "mean_states_per_eV_per_atom_in_ranges_from_the_fermi_level": {"−1.5 to 0 eV": 1.33, "−0.3 to 0 eV": 1.0, "0 to 0.3 eV": 0.62, "0 to 1.5 eV": 0.61}, "shares_at_the_fermi_level_percent": {"V 3d": 51, "Mo 4d": 18, "Ta 5d": 12, "the rest": 19}, "states_at_the_fermi_level_per_eV_per_atom_of_its_element": {"Ta 5d": 0.46, "V 3d": 1.02, "Mo 4d": 0.35}}, "ground_state": {"method": "r²SCAN", "program": "our DFT code", "energy_above_hull_meV_per_atom": 46, "magnetic_order": "none"}, "notes_on_the_results": {"notes": ["Within 1.5 eV of the Fermi level the density of states, per eV and atom and averaged over about 0.1 eV, is highest (1.75) at −0.75 eV. It stays above half of that from −2.23 to −0.03 eV, which reaches beyond those 1.5 eV. Within 1.5 eV of the Fermi level it is lowest (0.47) at +0.50 eV."]}, "run_times": {"this_property": ["Our DFT code, r²SCAN single point with density of states (5 atoms, 10×10×10 k-mesh, 18×18×18 k-mesh for the density of states): 12 s on 16 vCPUs (AMD EPYC)."]}}